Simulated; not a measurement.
{"formula": "La2Ni3Si2", "space_group": "P2_1/c", "property": "plasma frequency and Fermi velocity", "method": {"name": "r²SCAN", "program": "The DFT code and BoltzTraP2 26.3.1", "known_error": "In our tests on 28 metals, its plasma frequencies missed the measured ones by 13% in the median and were mostly too high, most of all in the magnets Fe and FeSn, at 1.7 and 2.6 times the measured."}, "notes": ["BoltzTraP2 interpolated the bands from 2205 irreducible k-points. The sums over the Fermi surface are at 300 K, without spin–orbit coupling. The plasma frequency is Drude's, unscreened. All electrons are taken to have one mean free path λ, which isn't calculated. Correlations that make electrons heavier are left out."], "values": {"plasma_frequency_eV": 1.76, "rms_fermi_velocity_1e5_m_per_s": 1.99, "resistivity_times_mean_free_path_1e-16_ohm_m2": 34.1, "lowest_plasma_frequency_eV": 1.53, "highest_plasma_frequency_eV": 2.02, "resistivity_times_mean_free_path_along_best_axis_1e-16_ohm_m2": 27.1, "resistivity_times_mean_free_path_along_worst_axis_1e-16_ohm_m2": 41.2}, "structure": {"cell": {"a": 6.828, "b": 6.246, "c": 12.18, "beta": 91.49}, "sites": [["La", "4e", 0.0026, 0.1636, 0.3596], ["La", "4e", 0.331, 0.1371, 0.0875], ["Ni", "4e", 0.342, 0.0489, 0.8008], ["Ni", "4e", 0.3424, 0.6562, 0.7782], ["Ni", "4e", 0.3461, 0.5967, 0.98], ["Si", "4e", 0.1319, 0.6705, 0.3941], ["Si", "4e", 0.4974, 0.6366, 0.1491]], "relaxed_in": "r²SCAN", "starting_structure": "a measured one from the Crystallography Open Database"}, "ground_state": {"method": "r²SCAN", "program": "dft", "energy_above_hull_meV_per_atom": 0, "magnetic_order": "none"}, "notes_on_the_results": {"notes": ["The plasma frequency is 2.02 eV along b, 1.68 at 8° from the normal to the ab plane and 1.53 at 8° from a, with a root mean square of 1.76. On their own k-mesh, these sums have 0.55 states per eV and atom at the Fermi level.", "The resistivity times λ is 27.1 × 10⁻¹⁶ Ω m² along b, 37.2 at 18° from the normal to the ab plane and 41.2 at 18° from a, with a harmonic mean of 34.1."]}, "run_times": {"this_property": ["r²SCAN single point with band energies, 14 runs (28 atoms, 100 k-points): from 53 s (bands at 46 k-points) to 3.0 min (bands at 441 k-points) on 16 vCPUs (AMD EPYC), summing to 27 min.", "BoltzTraP2, band interpolation and Boltzmann transport, 5 runs (28 atoms): from 3 s (12 bands, 46 irreducible k-points) to 20 s (14 bands, 2,205 irreducible k-points) on 4 vCPUs (Intel Xeon), summing to 34 s.", "Together these used 7.2 vCPU-hours."]}}